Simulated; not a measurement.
{"formula": "HfTaAlC", "space_group": "P-6m2", "property": "electric field gradients and quadrupole couplings", "method": {"name": "r²SCAN", "program": "dft", "known_error": "In our tests on 74 crystals, 83 quadrupole couplings of various elements lay typically 10% from the measured ones, and within 25% four times in five, though small ones can be far off."}, "notes": ["The gradients are for atoms at rest. Vzz is the tensor's principal value of largest size. A coupling is the size of eQVzz/h, for the isotope's tabulated quadrupole moment Q (Stone, IAEA, INDC(NDS)-0833, 2021). A site's number counts its element's sites in the structure's order.", "Spin–orbit coupling is left out, which can move the gradients at and beside Hf and Ta. In our tests it moved some heavy elements' by next to nothing, and Bi's in Bi₂Se₃ by over half."], "caution": "Some of these results are doubtful; see the notes after them.", "structure": {"cell": {"a": 3.155, "c": 14.146}, "sites": [["Hf", "2g", 0, 0, 0.3344], ["Ta", "2h", "1/3", "2/3", 0.1555], ["Al", "1a", 0, 0, 0], ["Al", "1d", "1/3", "2/3", 0.5], ["C", "2i", "2/3", "1/3", 0.2421]], "relaxed_in": "r²SCAN", "starting_structure": "a calculated one, made by putting other elements into a structure from the Materials Project or the Crystallography Open Database and relaxing it with the learned potential PET-OMat"}, "values": {"sites": {"Hf": {"Vzz_1e21_V_per_m2": 10.5, "asymmetry": 0.0, "isotope": "177Hf", "quadrupole_coupling_size_MHz": 854, "highest_NQR_line_MHz": 183}, "Ta": {"Vzz_1e21_V_per_m2": 7.55, "asymmetry": 0.0, "isotope": "181Ta", "quadrupole_coupling_size_MHz": 578, "highest_NQR_line_MHz": 124}, "Al1": {"Vzz_1e21_V_per_m2": -4.31, "asymmetry": 0.0, "Vzz_axis": "along c", "isotope": "27Al", "quadrupole_coupling_size_MHz": 15.3, "highest_NQR_line_MHz": 4.58}, "Al2": {"Vzz_1e21_V_per_m2": -4.39, "asymmetry": 0.0, "Vzz_axis": "along c", "isotope": "27Al", "quadrupole_coupling_size_MHz": 15.6, "highest_NQR_line_MHz": 4.67}, "C": {"Vzz_1e21_V_per_m2": 0.13, "asymmetry": 0.0}}}, "ground_state": {"method": "r²SCAN", "program": "dft", "energy_above_hull_meV_per_atom": 33, "magnetic_order": "none"}, "notes_on_the_results": {"notes": ["By Löwdin's projections, Al1's p orbital along the axis of Vzz holds 0.99 electrons, and the two across it 0.67 each on average; Al2's p orbital along the axis of Vzz holds 1.01 electrons, and the two across it 0.67 each on average. These counts move charge from anions to cations, so they compare only between sites with like neighbours, and to about 0.03 electron. In our tests such counts followed large changes of a gradient, but not always those of about 10%.", "At Hf, Ta and C, a coarser mesh of k-points may change the gradient by up to a quarter, or by 0.04 × 10²¹ V/m² where it is small."]}, "run_times": {"this_property": ["r²SCAN single point with electric field gradients (8 atoms, 4,056 k-points): 15 s on 16 vCPUs (AMD EPYC).", "r²SCAN single point with electric field gradients (8 atoms, 2,000 k-points): 28 s on 4 vCPUs (AMD EPYC).", "r²SCAN single point (8 atoms, 1,024 k-points): 26 s on 4 vCPUs (AMD EPYC).", "Together these used 7.6 vCPU-minutes."]}}